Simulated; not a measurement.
{"conductor": "Au (fcc)", "boundary": "Σ3 (11-1)/(-1-15)[1-10] asymmetric tilt boundary", "disorientation_deg": 60.0, "series": ["The resistance of grain boundaries in Au (fcc): the misorientation of the (111) twin, on other planes through [1-10]", "The resistance of the Σ3 (11-1)/(-1-15)[1-10] asymmetric tilt boundary in cubic conductors"], "method": "Landauer transmission at zero bias between two semi-infinite perfect crystals, from plane-wave PAW DFT in our DFT code, in r²SCAN, PBEsol, LAK (the meta-GGA of Lebeda, Aschebrock and Kümmel) and PBEsol+SOC (with spin–orbit coupling), all on one structure. The junction's potential comes from a slab of 66 atoms, with about 15 Å or more of each crystal, k-points that span 38 Å or more, a Gaussian smearing of 0.1 eV and no search for lower electronic states. Each crystal's potential comes from a bulk run of its own. The plane waves fade out smoothly around 420 eV in r²SCAN, 330 eV in PBEsol, 570 eV in LAK and 330 eV in PBEsol+SOC. The conductance per area, G, is averaged over the electrons' energies at 300 K, with the atoms at rest, and is summed over 1,048 inequivalent k-points in r²SCAN, which the program refined. With G₁ and G₂ the perfect crystals' ballistic conductances, the specific resistance is 1/G − (1/G₁ + 1/G₂)/2, a formula that takes the arriving electrons' directions to be randomised. 1 fΩ m² is 10⁻¹⁵ Ω m². In r²SCAN, PBEsol, LAK and PBEsol+SOC we left out the program's second self-consistent run, at 300 K and on refined k-points.", "structure_found_by": "The clean boundary is flat, ordered and at 0 K. 1,239 trials on interatomic potentials, ranked by the learned potential PET-MAD, proposed its forms. r²SCAN relaxed the best in a periodic bicrystal, whose boundaries are about 17 Å apart, and this is the lowest that ended soundly, or the simplest that ties with it. It was then set between two perfect crystals at r²SCAN's lattice, which were held at the offset of that bicrystal's grains, and r²SCAN relaxed the 23 Å between them again, in a slab with about 7 Å or more of each.", "tests": "On 15 ordered grain boundaries in 11 conductors, 25 Å of each crystal in the slab changed the resistance by at most 0.5%. Relaxing a region about 10 Å thicker around each of those boundaries changed its resistance by at most 2%. As a second code, SIESTA with TBtrans repeated 200 of our smaller ordered boundaries in PBEsol, on the same structures and by the same formula. Of those, 95 had a guest, and 183 were drawn at random. It gave no result on 2 more. Our DFT code's whole resistance differed from SIESTA's by a median 1.3%, and by at most 20%.", "lab_check": "This method missed its lab check. As a share of what measured polycrystals show for each boundary crossed, which is itself uncertain by up to twofold, the median resistance of clean coincidence boundaries was about 90% in Al, 20% in Cu and 20% in Ni. Against less certain measurements it was about 50% in Au and 80% in Mo. Aluminium's coherent twin resisted 9 times as much as in its one measurement, in each of two programs. Earlier studies by this method missed too, as real boundaries in bulk metals resisted more than the calculated ones.", "doubts": ["Some of these results are doubtful; see the notes after them."], "results": {"r²SCAN": {"specific_resistance_fOhm_m2": 0.236, "conductance_per_fOhm_m2": 0.7161, "perfect_crystal's_ballistic_conductance_per_fOhm_m2": {"lower grain": 0.846, "upper grain": 0.879}, "percent_of_channels_reflected": {"lower grain": 15.3, "upper grain": 18.5}, "percent_that_must_reflect_for_want_of_a_channel_at_the_same_wavevector_of_this_cell": {"lower grain": 3.0, "upper grain": 6.0}, "program's_estimate_of_the_k_sum's_error_in_the_conductance_percent": 0.2}, "PBEsol": {"specific_resistance_fOhm_m2": 0.25, "conductance_per_fOhm_m2": 0.7069, "perfect_crystal's_ballistic_conductance_per_fOhm_m2": {"lower grain": 0.842, "upper grain": 0.877}, "percent_of_channels_reflected": {"lower grain": 16.0, "upper grain": 19.4}, "percent_that_must_reflect_for_want_of_a_channel_at_the_same_wavevector_of_this_cell": {"lower grain": 3.0, "upper grain": 7.0}, "program's_estimate_of_the_k_sum's_error_in_the_conductance_percent": 0.3}, "LAK": {"specific_resistance_fOhm_m2": 0.221, "conductance_per_fOhm_m2": 0.7257, "perfect_crystal's_ballistic_conductance_per_fOhm_m2": {"lower grain": 0.851, "upper grain": 0.878}, "percent_of_channels_reflected": {"lower grain": 14.7, "upper grain": 17.3}, "percent_that_must_reflect_for_want_of_a_channel_at_the_same_wavevector_of_this_cell": {"lower grain": 3.0, "upper grain": 6.0}, "program's_estimate_of_the_k_sum's_error_in_the_conductance_percent": 0.2}, "PBEsol+SOC": {"specific_resistance_fOhm_m2": 0.273, "conductance_per_fOhm_m2": 0.6949, "perfect_crystal's_ballistic_conductance_per_fOhm_m2": {"lower grain": 0.839, "upper grain": 0.877}, "percent_of_channels_reflected": {"lower grain": 17.2, "upper grain": 20.8}, "percent_that_must_reflect_for_want_of_a_channel_at_the_same_wavevector_of_this_cell": {"lower grain": 3.0, "upper grain": 7.0}, "program's_estimate_of_the_k_sum's_error_in_the_conductance_percent": 0.4}}, "range_across_methods_as_percent_of_their_mean": 21.4, "resistivity_that_one_such_boundary_across_a_line_every_10_nm_would_add_uOhm_cm": {"r²SCAN": 2.36, "PBEsol": 2.5, "LAK": 2.21, "PBEsol+SOC": 2.73}, "copper_calculated_likewise": {"boundary": "Σ3 (11-1)/(-1-15)[1-10] asymmetric tilt boundary", "specific_resistance_fOhm_m2": {"r²SCAN": 0.12, "PBEsol": 0.12, "LAK": 0.122}, "this_boundary's_over_that": {"r²SCAN": 2.0, "PBEsol": 2.1, "LAK": 1.8}}, "the_boundary": {"about": "In r²SCAN, for the clean boundary in the periodic bicrystal. A bond joins atoms within 3.52 Å. An atom is disturbed if its neighbours lie, as a root mean square, over a tenth of the shortest bond from their places in either grain.", "lattice_constants_A": [4.124, 4.124, 4.124], "energy_J_m2": 0.299, "excess_volume_A3_per_A2": 0.28, "repeat's_area_A2": 22.1, "the_boundary's_plane_is": "no mirror or glide plane", "disturbed_atoms_per_nm2": 27.2, "net_bonds_missing_per_nm2": 18.1, "shortest_distances_A": {"bicrystal": {"Au–Au": 2.76}, "bulk": {"Au–Au": 2.92}}}, "its_electrons": {"method": "r²SCAN", "percent_reflected_at_0.15_eV_below_the_Fermi_level_at_it_and_0.15_eV_above": [16, 17, 18], "least_and_most_Bader_charge_e": {"between_the_crystals": {"Au": [-0.03, 0.01]}, "in_the_lower_crystal": {"Au": 0.0}}}, "structure": {"repeat_in_the_plane_A": [[2.9164, 0.0, 0.0], [1.4582, 7.5772, 0.0]], "lower_crystal": {"fills_the_heights_below_A": 4.394, "vectors_A": [[-1.4582, -2.5257, 0.0], [1.4582, -2.5257, 0.0], [0.0, -1.6838, 2.3813]], "atoms_A": [["Au", 1.458, 2.526, 7.966]]}, "atoms_between_A": [["Au", 1.458, 4.215, 5.586], ["Au", 2.916, 1.689, 5.581], ["Au", 2.916, 6.74, 5.583], ["Au", 1.458, 2.533, 7.965], ["Au", 0.0, 0.011, 7.968], ["Au", 2.916, 5.063, 7.967], ["Au", 2.916, 3.382, 10.339], ["Au", 1.458, 5.918, 10.352], ["Au", 1.458, 0.856, 10.356], ["Au", 1.458, 4.238, 12.7], ["Au", 2.916, 1.68, 12.734], ["Au", 2.916, 6.79, 12.762], ["Au", 2.916, 5.143, 15.035], ["Au", 1.458, 2.473, 15.048], ["Au", 2.916, 0.032, 15.377], ["Au", 2.916, 3.459, 17.218], ["Au", 2.916, 6.414, 17.602], ["Au", 1.458, 1.478, 18.578], ["Au", 1.458, 4.449, 19.402], ["Au", 1.458, 7.182, 20.117], ["Au", 2.916, 2.446, 20.951], ["Au", 2.916, 5.264, 21.759], ["Au", 1.458, 0.487, 22.517], ["Au", 1.458, 3.295, 23.327], ["Au", 1.458, 6.113, 24.127], ["Au", 2.916, 1.335, 24.915], ["Au", 2.916, 4.141, 25.707], ["Au", 2.916, 6.951, 26.506], ["Au", 1.458, 2.181, 27.298]], "upper_crystal": {"fills_the_heights_above_A": 27.692, "vectors_A": [[2.9164, 0.0, 0.0], [1.4582, 7.5772, 0.0], [0.0, 2.8064, 0.7938]], "atoms_A": [["Au", 1.458, 6.109, 24.12]]}}, "notes_on_the_results": {"doubts": ["A lower candidate was set aside, since its grains had distorted to their middles or its relaxation hadn't ended."]}, "run_times": ["r²SCAN relaxation between two leads, in our DFT code (47 atoms): 40 s on 16 vCPUs (AMD EPYC).", "r²SCAN transmission in our DFT code (66 atoms): 1,626 s on 16 vCPUs (AMD EPYC 9755).", "PBEsol transmission in our DFT code (66 atoms): 1,179 s on 16 vCPUs (Intel Xeon 6975P-C).", "LAK transmission in our DFT code (66 atoms): 1,038 s on 16 vCPUs (AMD EPYC).", "PBEsol+SOC transmission in our DFT code (66 atoms): 206 s on one H100."]}